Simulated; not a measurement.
{"formula": "EuInN", "space_group": "P4/nmm", "property": "electric field gradients and quadrupole couplings", "method": {"name": "r²SCAN", "program": "dft", "known_error": "In our tests on 74 crystals, none a known magnet or with a U, 83 quadrupole couplings lay typically 10% from the measured ones, but small ones can be far off, and in four salts with nearly degenerate d orbitals Fe's Mössbauer splittings were mostly 1.6 to 3 times too large."}, "notes": ["The gradients are for atoms at rest. Vzz is the tensor's principal value of largest size. A coupling is the size of eQVzz/h, for the isotope's tabulated quadrupole moment Q (Stone, IAEA, INDC(NDS)-0833, 2021).", "Spin–orbit coupling is left out, which can move the gradients at and beside Eu and In. In our tests it moved some heavy elements' by next to nothing, and Bi's in Bi₂Se₃ by over half.", "The gradients are those of the magnetic state, whose order, uneven filling of the orbitals or slight distortion can give a site a gradient or an asymmetry that the structure's symmetry forbids. Where it makes a site's atoms differ, the largest is given. An NQR line leaves out the hyperfine field of that order, which would split it.", "The remaining notes are on the crystal's structure and ground state.", "r²SCAN puts Eu's filled 4f levels too high, which narrows the gap of a compound of divalent Eu or closes it, and its volume can be 5% too small. It also binds trivalent Eu too weakly, by about 0.6 eV for each Eu atom beyond its usual error, in our test against measurement.", "r²SCAN can choose the wrong magnetic order in a metal."], "caution": "Some of these results are doubtful; see the notes after them.", "structure": {"origin_choice": 2, "cell": {"a": 3.798, "c": 7.992}, "sites": [["Eu", "2c", 0.25, 0.25, 0.1468], ["In", "2c", 0.25, 0.25, 0.5812], ["N", "2c", 0.25, 0.25, 0.849]], "relaxed_in": "r²SCAN", "starting_structure": "a calculated one, made by putting other elements into a structure from the Materials Project or the Crystallography Open Database and relaxing it with the learned potential PET-OMat"}, "values": {"sites": {"Eu": {"Vzz_1e21_V_per_m2": null}, "In": {"Vzz_1e21_V_per_m2": -18.4, "asymmetry": 0.0, "Vzz_axis": "along c (towards a neighbouring N)", "isotope": "115In", "quadrupole_coupling_size_MHz": 343, "highest_NQR_line_MHz": 57.2}, "N": {"Vzz_1e21_V_per_m2": 3.76, "asymmetry": 0.0, "isotope": "14N", "quadrupole_coupling_size_MHz": 1.86, "highest_NQR_line_MHz": 1.39}}}, "ground_state": {"method": "r²SCAN", "program": "dft", "energy_above_hull_meV_per_atom": 0, "magnetic_order": "ferromagnetic"}, "notes_on_the_results": {"notes": ["In 10²¹ V/m², Vzz comes out as +5.74 (asymmetry 0.00) at Eu. That isn't given as a value, since the f shell isn't half full, and this calculation can't be relied on for which of its orbitals are filled.", "By Löwdin's projections, In's p orbital along the axis of Vzz holds 0.64 electrons, and the two across it 0.60 each on average. These counts move charge from anions to cations, so they compare only between sites with like neighbours, and to about 0.03 electron. In our tests an imbalance of under 0.2 electron followed the gradient poorly.", "At N, a coarser mesh of k-points may change the gradient by up to a quarter, or by 0.04 × 10²¹ V/m² where it is small."]}, "run_times": {"this_property": ["r²SCAN single point with electric field gradients, 2 runs (6 atoms, spin-polarised): 40 s (1,568 k-points) and 51 s (3,388 k-points) on 16 vCPUs (Intel Xeon).", "r²SCAN single point (6 atoms, 784 k-points, spin-polarised): 1.8 min on 4 vCPUs (Intel Xeon).", "Together these used 31 vCPU-minutes."]}}